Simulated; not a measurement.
{"formula": "Na3OsCl8", "space_group": "C222", "property": "magnetic ground state among collinear orders", "method": {"name": "r²SCAN+rVV10", "program": "dft", "known_error": "On insulators without a U in our tests, it told rightly whether a magnet has a net moment or is an antiferromagnet in 124 of 135, missed measured ordered moments by 0.4 μB on average, and gave an order to 9 of 22 that really have none. Its competing phases and elements may have used any of our builds. Put on one zero, their energies agreed within 0.13 meV per atom in nine of ten, but about one magnetic run in fifty ended in another state."}, "notes": ["The moments are spins alone, and a site's is that within a sphere whose radius is about 0.4 of its atom's shortest bond. That holds only a third to three quarters of a 4d or 5d ion's spin.", "A label such as Cl2 counts that element's sites, in the structure's order.", "The values with spin–orbit coupling rest on a further run, with no atom moved and the spins started along c. All the others leave it out.", "The ground state's two gaps alone don't show whether spin–orbit coupling has inverted the bands.", "Without a U, the gap in r²SCAN+rVV10 of a compound with moments on an open d shell can be several times too narrow.", "The magnetic orders were compared without spin–orbit coupling, which is strong on Os, and can change which is lowest."], "caution": "Some of these results are doubtful; see the notes after them.", "values": {"magnetic_order": "antiferromagnetic", "kind_of_order_is_decided_in_this_method": true, "net_moment_μB_per_formula_unit": 0.0, "site_moments_μB": {"Os": [1.59, -1.59], "Cl2": [0.09, -0.09], "Cl3": [0.09, -0.09]}, "with_spin_orbit": {"sizes_of_spin_moments_μB": {"Os": 1.52}}, "without_it_on_the_same_k_points": {"sizes_of_spin_moments_μB": {"Os": 1.59}}, "list_of_orders": [{"order": "the ground state's order (spins opposed in all of the Os–Os pairs at 6.49 Å and all at 7.95 Å)", "energy_meV_per_magnetic_atom": -7.7}, {"order": "spins opposed in all of the Os–Os pairs at 6.49 Å and none at 7.95 Å", "energy_meV_per_magnetic_atom": -7.4}, {"order": "spins opposed in half of the Os–Os pairs at 6.49 Å and all at 7.95 Å", "energy_meV_per_magnetic_atom": -4.3}, {"order": "spins opposed in half of the Os–Os pairs at 6.49 Å and none at 7.95 Å", "energy_meV_per_magnetic_atom": -4.2}, {"order": "parallel spins", "energy_meV_per_magnetic_atom": 0}]}, "structure": {"cell": {"a": 7.535, "b": 10.568, "c": 7.951}, "sites": [["Na", "2a", 0, 0, 0], ["Na", "4k", 0.25, 0.25, 0.7761], ["Os", "2d", 0, 0, 0.5], ["Cl", "4g", 0, 0.2493, 0], ["Cl", "4h", 0, 0.219, 0.5], ["Cl", "8l", 0.2198, -0.0048, 0.7038]], "relaxed_in": "r²SCAN+rVV10", "starting_structure": "a calculated one from the Alexandria database"}, "ground_state": {"method": "r²SCAN+rVV10", "program": "dft", "energy_above_hull_meV_per_atom": 96}, "notes_on_the_results": {"notes": ["By their coarse meshes of k-points, the list's energies can be several meV off.", "Spins are opposed in all of the Os–Os pairs at 6.49 Å and in none at 7.54 Å. With its spins parallel, the net moment is 3.00 μB per formula unit, which counts the spin outside the spheres too.", "This is the lowest state found from 11 collinear starts. The list's distances and energies, per Os, are from rougher runs with fewer k-points, on the structure relaxed from parallel spins. With the full k-points, and relaxed only where that promised a gain, this state lies 7.8 meV per Os below parallel spins. Relaxing this order promised next to no gain, so its structure is the one to which the parallel start relaxed. The list leaves out further states, from +0.9 up."]}}